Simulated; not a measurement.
{"material": "amorphous SiO₂/largely crystalline HfO₂ with an oxide layer of 75% Ta and 25% Sn", "family": "dipole layers between amorphous silica and largely crystalline hafnia", "design": {"dopant": "Ta", "codopant": "Sn", "share": 25}, "added_cations_1e14_per_cm2": {"Sn": 1.81, "Ta": 5.44}, "method": "Learned potentials made this structure. NEP89 quenched the two films, and PET-MAD relaxed them, and then, with every mass set to 25 u, melted the middle of the stack at 5000 K, held it at 3200 K for 4.5 ps, cooled it to 1400 K in 9 ps and then to 100 K, and relaxed it. r²SCAN at 500 eV (PAW, Γ point, dipole correction) then relaxed it for up to 12 steps, towards 0.12 eV/Å. Atoms tagged 0 stayed where the potentials put them, and those tagged 2 moved as one body. The undoped stacks' and crystalline oxides' values were calculated beforehand in the DFT code, with the same PAW files. A threshold shift is the vacuum step of a blank, which is the same stack with a layer of HfO₂, less this stack's.", "check_against_measurements": "This method missed its check: for six elements, differences between mean shifts were 0.32 V off, where 0.25 was allowed and predicting no change gives 0.44. That supports a large change's direction, and not its size. The other quantities are unchecked. No measured shift was compared for Sn.", "limits": "There is no silicon channel, gate metal or fixed charge, and the layer was put at the interface by hand. The potentials have no explicit long-range electrostatics. PET-MAD's energies favour large dipoles more than r²SCAN's do, so it probably exaggerates differences between layers. The slab's free faces can set its gap. The melt's height is fixed by an assumed volume for each oxide, which the added thickness mostly repeats.", "note": "This is one small glass. Its step scatters from glass to glass by 0.6 to 1.2 V, depending on the layer, so only the mean of many is a prediction. A state's shares are as the DFT code divides it among the atoms, and another division would give other shares.", "zero_of_the_shifts": "The blank only adds HfO₂ to HfO₂, which should shift nothing, yet its vacuum step lies 0.26 ± 0.05 V from that of the stack with no layer, for an unknown cause. So the zero of these shifts is unsure by about that much, and those from the blank were mostly more negative than the measured ones. This layer's mean shift is negative from the blank and positive from the stack with no layer, so the calculation doesn't show which way it moves a threshold.", "threshold_shift_of_all_cells_V": {"mean": -0.155, "standard_error": 0.073, "cells": 118, "mean_from_the_stack_with_no_layer": 0.145}, "r2SCAN": {"vacuum_step_hafnia_less_silica_eV": -1.422, "slab_gap_eV": 3.326, "highest_filled_state_shares": {"Si": 0.0, "O": 0.96, "Hf": 0.04, "Sn": 0.0, "Ta": 0.0}, "lowest_empty_state_shares": {"Si": 0.0, "O": 0.44, "Hf": 0.14, "Sn": 0.18, "Ta": 0.23}, "threshold_shift_V": 0.049, "largest_force_left_eV_per_angstrom": 0.107, "dopants": {"Sn": {"effective_coordination_number": 5.12, "oxygen_bond_angstrom": 2.039, "share_of_its_oxygens_on_Si": 0.27, "share_of_its_oxygens_on_Hf": 0.55}, "Ta": {"effective_coordination_number": 5.02, "oxygen_bond_angstrom": 1.942, "share_of_its_oxygens_on_Si": 0.07, "share_of_its_oxygens_on_Hf": 0.8}}, "Si_O_Si_bridges": 44, "oxygens_on_one_Si": 8, "O_O_bonds": 0}, "structure_from_the_learned_potentials": {"cell_angstrom": [10.5, 10.5, 29.0], "elements": "Si Si Si O Si O Si O O O O Si Si Si Si O O Si O Si Si O O Si O Si O O Si O O Si O Si O Si Si O Si Si Si O O O O O O O O Si O O O O Si O O O O O O O O O O O O O O O O O O Hf Hf O O O O O O O O O Hf O O O O O O O O Hf O O O Hf O Hf O O Hf O Hf Hf Hf O O O Hf O O Hf Hf O O Hf O O Hf Hf O O O Hf Hf O O Hf Hf O Hf O O O O Hf Hf O O Hf O O Sn O O Ta Sn Ta Ta O Ta O O O Ta O Ta O O O O O O O O O O O O", "tags": "101111000111011101011101101001101000010001110000010101001001000001010111211112112111222122212111221211221122222222112222112121111211212112121221111111111111111111111111111", "positions_angstrom": [[2.865, 6.557, 11.131], [4.583, 10.281, 5.955], [5.694, 5.872, 10.85], [1.262, 0.024, 11.455], [0.928, 8.946, 11.487], [8.589, 3.733, 9.829], [7.96, 3.932, 8.34], [3.571, 0.845, 5.197], [2.392, 4.998, 7.459], [5.055, 10.151, 12.931], [5.82, 6.784, 9.515], [8.263, 7.009, 11.862], [2.43, 1.911, 5.714], [5.606, 1.234, 12.819], [4.941, 2.998, 10.306], [2.865, 1.082, 9.769], [4.439, 0.126, 7.558], [2.568, 3.88, 12.102], [9.932, 1.533, 7.213], [9.374, 2.429, 10.404], [8.72, 2.003, 13.414], [4.354, 6.26, 11.69], [4.771, 2.489, 8.735], [1.629, 1.438, 10.795], [5.89, 4.302, 10.44], [3.667, 1.329, 8.359], [3.101, 6.4, 9.548], [2.744, 3.464, 5.285], [8.448, 7.494, 6.512], [8.078, 8.522, 12.371], [2.979, 4.128, 13.674], [3.612, 7.319, 6.242], [3.572, 3.659, 10.866], [7.721, 10.218, 5.773], [0.664, 5.128, 5.593], [2.115, 6.365, 8.29], [6.062, 6.389, 7.98], [9.148, 2.575, 11.966], [2.249, 4.91, 5.834], [8.604, 1.15, 8.067], [9.87, 1.815, 5.609], [5.426, 1.786, 11.28], [0.157, 8.682, 10.065], [8.899, 6.845, 10.352], [9.361, 3.34, 5.272], [0.924, 1.578, 5.144], [7.606, 2.42, 7.882], [9.434, 7.773, 7.789], [8.337, 8.736, 5.471], [9.982, 7.427, 9.284], [4.711, 6.505, 7.12], [7.116, 1.622, 13.29], [7.852, 10.403, 7.386], [9.559, 0.669, 13.647], [9.651, 4.77, 6.015], [9.295, 4.494, 7.588], [0.647, 6.349, 8.962], [6.132, 10.405, 5.428], [3.072, 6.178, 5.186], [1.853, 2.428, 12.1], [4.128, 8.732, 5.656], [7.008, 7.414, 7.205], [8.808, 6.131, 5.681], [6.715, 4.896, 7.97], [2.352, 7.602, 7.251], [2.306, 8.033, 11.464], [8.712, 0.802, 5.03], [1.912, 5.376, 11.803], [2.51, 1.845, 7.341], [8.812, 1.06, 9.667], [6.846, 6.258, 11.854], [0.461, 2.276, 10.035], [8.714, 1.605, 23.897], [8.668, 8.288, 17.702], [6.914, 10.282, 20.094], [7.654, 3.986, 18.389], [5.5, 5.577, 17.557], [8.684, 3.356, 21.942], [10.479, 3.162, 18.316], [5.306, 1.526, 20.389], [1.03, 8.591, 23.97], [7.952, 6.664, 18.85], [8.678, 9.514, 19.452], [5.118, 3.063, 18.389], [4.838, 5.093, 22.427], [8.718, 8.598, 23.906], [8.681, 10.345, 21.95], [4.904, 9.539, 15.744], [5.958, 3.347, 22.13], [3.468, 1.598, 23.909], [8.687, 6.856, 21.941], [2.584, 6.417, 16.624], [0.714, 6.85, 22.141], [1.201, 3.338, 19.926], [0.759, 0.063, 18.268], [4.489, 4.018, 16.031], [3.47, 8.589, 23.897], [7.428, 6.847, 23.523], [8.353, 10.335, 17.25], [10.094, 5.102, 22.428], [2.538, 4.457, 18.945], [5.704, 5.153, 20.252], [7.423, 3.351, 23.523], [3.435, 6.827, 21.949], [5.861, 6.935, 19.1], [1.736, 10.466, 20.131], [10.094, 8.596, 22.44], [3.429, 10.35, 21.952], [3.43, 3.338, 21.943], [3.468, 5.084, 23.903], [10.095, 1.599, 22.435], [1.027, 1.6, 23.965], [1.025, 5.099, 23.961], [7.426, 10.349, 23.531], [2.255, 5.766, 14.726], [3.327, 7.428, 14.128], [0.706, 3.349, 22.144], [2.179, 10.345, 23.54], [6.279, 8.594, 23.954], [0.708, 10.346, 22.157], [6.438, 3.28, 19.906], [0.156, 3.196, 16.019], [6.273, 5.098, 23.952], [10.311, 9.367, 15.608], [8.715, 5.106, 23.894], [6.422, 3.76, 16.689], [3.323, 2.543, 15.195], [7.834, 1.638, 19.671], [2.643, 1.863, 19.679], [2.178, 6.841, 23.534], [9.376, 5.256, 18.58], [0.128, 1.49, 20.346], [4.838, 1.598, 22.433], [5.738, 8.61, 20.281], [6.276, 1.604, 23.956], [2.094, 4.062, 16.204], [3.712, 6.84, 18.746], [4.846, 8.593, 22.43], [9.481, 1.084, 18.54], [5.953, 10.348, 22.146], [1.338, 8.548, 20.078], [2.178, 3.345, 23.532], [5.96, 6.843, 22.132], [10.39, 4.912, 20.276], [9.135, 9.277, 13.887], [7.436, 9.692, 14.894], [10.089, 1.395, 16.607], [6.619, 10.333, 16.42], [1.917, 7.758, 18.332], [8.896, 5.664, 14.873], [1.129, 10.497, 16.175], [1.45, 1.806, 15.158], [3.603, 5.093, 17.558], [8.719, 7.294, 15.705], [0.218, 8.546, 12.863], [2.431, 10.165, 14.568], [3.937, 9.218, 14.225], [9.216, 3.155, 14.503], [4.174, 1.173, 18.622], [9.539, 4.828, 16.62], [6.54, 1.748, 16.237], [4.582, 1.949, 13.836], [5.86, 0.215, 18.336], [6.678, 8.391, 17.548], [3.404, 10.03, 19.102], [7.226, 4.852, 15.245], [8.985, 6.153, 13.048], [3.458, 1.377, 16.885], [2.159, 9.046, 16.861], [10.461, 7.047, 18.105], [0.394, 5.448, 14.613]]}, "structure_after_r2SCAN": {"cell_angstrom": [10.5, 10.5, 29.0], "elements": "Si Si Si O Si O Si O O O O Si Si Si Si O O Si O Si Si O O Si O Si O O Si O O Si O Si O Si Si O Si Si Si O O O O O O O O Si O O O O Si O O O O O O O O O O O O O O O O O O Hf Hf O O O O O O O O O Hf O O O O O O O O Hf O O O Hf O Hf O O Hf O Hf Hf Hf O O O Hf O O Hf Hf O O Hf O O Hf Hf O O O Hf Hf O O Hf Hf O Hf O O O O Hf Hf O O Hf O O Sn O O Ta Sn Ta Ta O Ta O O O Ta O Ta O O O O O O O O O O O O", "tags": "101111000111011101011101101001101000010001110000010101001001000001010111211112112111222122212111221211221122222222112222112121111211212112121221111111111111111111111111111", "positions_angstrom": [[2.953, 6.546, 11.107], [4.583, 10.281, 5.955], [5.775, 5.846, 10.851], [1.275, -0.004, 11.431], [1.022, 8.903, 11.476], [8.62, 3.693, 9.825], [7.96, 3.932, 8.34], [3.571, 0.845, 5.197], [2.392, 4.998, 7.459], [5.253, 10.039, 12.789], [5.859, 6.772, 9.525], [8.369, 6.893, 11.786], [2.43, 1.911, 5.714], [5.794, 1.118, 12.699], [5.031, 2.971, 10.284], [2.9, 1.035, 9.769], [4.439, 0.126, 7.558], [2.663, 3.844, 12.057], [9.932, 1.533, 7.213], [9.438, 2.395, 10.369], [8.901, 1.841, 13.378], [4.43, 6.228, 11.666], [4.771, 2.489, 8.735], [1.656, 1.407, 10.771], [5.975, 4.278, 10.441], [3.667, 1.329, 8.359], [3.128, 6.354, 9.527], [2.744, 3.464, 5.285], [8.448, 7.494, 6.512], [8.324, 8.391, 12.333], [3.218, 4.06, 13.583], [3.612, 7.319, 6.242], [3.655, 3.62, 10.83], [7.721, 10.218, 5.773], [0.664, 5.128, 5.593], [2.115, 6.365, 8.29], [6.062, 6.389, 7.98], [9.322, 2.458, 11.948], [2.249, 4.91, 5.834], [8.604, 1.15, 8.067], [9.87, 1.815, 5.609], [5.569, 1.739, 11.197], [0.164, 8.608, 10.113], [8.865, 6.758, 10.233], [9.361, 3.34, 5.272], [0.924, 1.578, 5.144], [7.606, 2.42, 7.882], [9.434, 7.773, 7.789], [8.337, 8.736, 5.471], [9.989, 7.398, 9.264], [4.711, 6.505, 7.12], [7.302, 1.462, 13.187], [7.852, 10.403, 7.386], [9.724, 0.502, 13.66], [9.651, 4.77, 6.015], [9.295, 4.494, 7.588], [0.656, 6.326, 8.957], [6.132, 10.405, 5.428], [3.072, 6.178, 5.186], [1.899, 2.422, 12.057], [4.128, 8.732, 5.656], [7.008, 7.414, 7.205], [8.808, 6.131, 5.681], [6.715, 4.896, 7.97], [2.352, 7.602, 7.251], [2.428, 8.043, 11.384], [8.712, 0.802, 5.03], [2.022, 5.37, 11.833], [2.51, 1.845, 7.341], [8.836, 1.034, 9.658], [6.908, 6.237, 11.88], [0.517, 2.242, 9.968], [9.192, 1.532, 23.749], [9.002, 8.283, 17.475], [7.257, 10.226, 19.933], [8.017, 3.934, 18.244], [5.819, 5.503, 17.422], [9.162, 3.283, 21.794], [10.849, 3.161, 18.127], [5.705, 1.441, 20.25], [1.507, 8.518, 23.822], [8.302, 6.632, 18.663], [9.051, 9.493, 19.236], [5.522, 2.965, 18.26], [5.316, 5.02, 22.279], [9.196, 8.525, 23.758], [9.159, 10.272, 21.802], [5.096, 9.524, 15.637], [6.436, 3.274, 21.982], [3.946, 1.525, 23.761], [9.165, 6.783, 21.793], [2.773, 6.4, 16.481], [1.192, 6.777, 21.993], [1.542, 3.278, 19.741], [1.109, 0.044, 18.115], [4.794, 3.975, 15.915], [3.948, 8.516, 23.749], [7.906, 6.774, 23.375], [8.592, 10.327, 17.082], [10.572, 5.029, 22.28], [2.939, 4.354, 18.779], [6.109, 5.1, 20.101], [7.9, 3.278, 23.375], [3.913, 6.754, 21.801], [6.228, 6.882, 18.916], [2.098, 10.4, 19.968], [10.572, 8.524, 22.292], [3.906, 10.277, 21.804], [3.907, 3.265, 21.795], [3.946, 5.012, 23.755], [10.573, 1.526, 22.287], [1.505, 1.527, 23.817], [1.503, 5.026, 23.813], [7.904, 10.276, 23.383], [2.446, 5.699, 14.574], [3.527, 7.38, 14.033], [1.184, 3.276, 21.996], [2.657, 10.272, 23.392], [6.757, 8.522, 23.806], [1.185, 10.274, 22.009], [6.826, 3.221, 19.762], [0.423, 3.169, 15.896], [6.751, 5.025, 23.804], [10.515, 9.272, 15.679], [9.193, 5.033, 23.746], [6.736, 3.713, 16.567], [3.616, 2.51, 15.11], [8.197, 1.58, 19.548], [3.017, 1.805, 19.594], [2.656, 6.768, 23.386], [9.727, 5.242, 18.425], [0.499, 1.438, 20.184], [5.315, 1.526, 22.285], [6.124, 8.539, 20.13], [6.753, 1.531, 23.808], [2.394, 4.068, 16.068], [4.043, 6.819, 18.525], [5.324, 8.52, 22.282], [9.791, 0.987, 18.399], [6.431, 10.275, 21.998], [1.664, 8.488, 19.884], [2.656, 3.272, 23.384], [6.438, 6.77, 21.984], [10.793, 4.873, 20.111], [9.336, 9.07, 13.914], [7.603, 9.569, 14.782], [10.354, 1.351, 16.482], [6.839, 10.292, 16.285], [2.239, 7.739, 18.119], [9.135, 5.521, 14.655], [1.376, 10.466, 16.037], [1.734, 1.791, 15.081], [3.89, 5.091, 17.379], [9.032, 7.26, 15.317], [0.448, 8.437, 12.899], [2.612, 10.12, 14.402], [4.135, 9.164, 14.12], [9.376, 3.01, 14.464], [4.515, 1.142, 18.512], [9.782, 4.822, 16.463], [6.777, 1.703, 16.083], [4.787, 1.829, 13.734], [6.182, 0.13, 18.215], [7.005, 8.302, 17.37], [3.755, 9.97, 18.949], [7.45, 4.817, 15.074], [9.193, 5.922, 12.81], [3.782, 1.367, 16.795], [2.493, 9.06, 16.691], [10.774, 7.031, 17.898], [0.618, 5.159, 14.425]]}, "run_times": ["melt and quench of 2 cells with the learned potential PET-MAD, 64 runs (171 atoms): 2,475 to 5,397 s each on 4 vCPUs (AMD EPYC, Intel Xeon).", "r²SCAN relaxation, 128 runs (171 atoms): 139 to 2,448 s each on 16 vCPUs (AMD EPYC, Intel Xeon).", "HSE06 single point, 4 runs (171 atoms): 484 to 1,053 s each on 16 vCPUs (AMD EPYC, Intel Xeon)."]}